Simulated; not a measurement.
{"formula": "ZnSe", "space_group": "F-43m", "property": "point defect", "of": {"defect": "Co on Zn's site"}, "method": {"name": "DD-RSH-CAM supercell at one k-point, with the atoms relaxed from where r²SCAN left them after a search in PBEsol, and corrected for its size, with r²SCAN's changes of energy in a larger supercell of 128 atoms", "program": "VASP 6.6.1, with our DFT code for the band gap and the permittivities, and pydefect 0.10.1 for the correction", "known_error": "Only four levels of V to Ni in semiconductors were checked, which were 0.5 eV from measured ones on average and up to 1.2; those tests had no larger supercell and no relaxation in the hybrid. This method failed a later check on 3d metals on a host atom's site, though it would have passed without the cases in Ge. It missed 4 of 13 measured levels, and we allowed at most a fifth. With each missed one put at a band edge, it was off by 27% of the gap on average, and a guess of mid-gap by 28%. That leaves out 32 more, which it hadn't settled or hadn't been run for. Of the 8 in hosts other than Ge it missed 1, and was off by 19%, against that guess's 23%."}, "notes": ["Where Co has a partly filled d or f shell, its levels are less sure, since its starting structures and spins come from semilocal functionals, and a hybrid too can misplace such a shell.", "Only the nearest neighbours are listed, so longer bonds may be left out.", "The remaining notes are on the crystal's structure and ground state.", "The gap in r²SCAN is typically 20 to 30% too narrow, by our tests."], "structure": {"cell": {"a": 5.666}, "sites": [["Zn", "4a", 0, 0, 0], ["Se", "4c", 0.25, 0.25, 0.25]], "relaxed_in": "r²SCAN", "starting_structure": "a measured one from the Crystallography Open Database"}, "values": {"host_band_gap_eV": 3.06, "stable_charges": [0], "transition_levels": []}, "ground_state": {"method": "r²SCAN", "program": "our DFT code", "energy_above_hull_meV_per_atom": 0, "magnetic_order": "none"}, "notes_on_the_results": {"notes": ["Charges from +3 to −3 were calculated, in a supercell of 54 atoms whose images lie 12.0 Å apart. There, at one mean-value k-point, away from Γ, VASP relaxed 37 defect structures with PBEsol, and then, with r²SCAN, the best at each charge that the defect held. A relaxation stops, often at its first step in the second functional, once it is predicted to gain under 4 meV more in the first or 8 meV in the second, and that gain is counted. One that runs out of steps may have up to 50 meV left. The size correction (after Kumagai and Oba) uses a static permittivity of 9.5.", "VASP then relaxed the perfect cell and seven of the defect's structures in DD-RSH-CAM, on the same lattice. The perfect cell's atoms hardly moved. The valence-band top is the perfect cell's highest level, moved by r²SCAN's step from its k-point to the true top, and the gap of 3.1 eV is DD-RSH-CAM's by our DFT code. DD-RSH-CAM's share of exact exchange falls from 100% at short range to 16% at long range, which is the inverse of the crystal's electronic permittivity, and is half way between at 0.4 Å.", "With r²SCAN, VASP also relaxed the states that are stable or nearly so in a larger supercell, of 128 atoms whose images lie 16.0 Å apart, and corrected them likewise. That changed their energies by 0.00 eV at 0 and +0.03 eV at −1. DD-RSH-CAM wasn't run in that cell, and its energies at those charges are given the same changes.", "The defect is neutral at every Fermi level, with no level found in the gap. No positive state was found to be stable in the gap. No negative state was found to be stable in the gap.", "Counting from the valence-band top, the study from r²SCAN's energies, in HSE06's gap of 2.4 eV, has (0/−1) at 2.21 eV. That puts (0/−1) 0.20 eV below HSE06's conduction-band bottom.", "At a charge of 0, with three unpaired electrons and 98% of the atoms' spin on one Co, it has 4 Se at 2.48 Å, where Zn had 4 Se at 2.45 Å.", "In DD-RSH-CAM some of the charge is in a band at a charge of +3, −2 and −3, so those are left out.", "The defect's own relaxation in DD-RSH-CAM gained 0.02 eV at 0 and 0.02 eV at −1.", "The functionals r²SCAN, HSE06 and DD-RSH-CAM disagree on whether this defect can turn negative (an acceptor level): in r²SCAN it is stable at a charge of 0 and −1; in HSE06 and DD-RSH-CAM at 0. A level counts here however deep it is, and needn't dope the crystal. Further charges may be stable in r²SCAN and HSE06. No level has a value in two of them. These results aren't independent: each hybrid starts from r²SCAN's structures and spins and tries no other charge, and r²SCAN takes HSE06's band edges.", "Across a series of dopants on Zn's site in this crystal, r²SCAN, HSE06 and DD-RSH-CAM mostly agree on the trend of the levels that all three give as values. Among 9 dopants, 42 pairs of those levels have the same charges and lie at least 5% of the gap apart in some functional, and all three put 40 of these pairs in the same order. That leaves out any level that one of them doesn't settle, on which they may agree less. On whether a dopant can turn positive, negative, both or neither anywhere in the gap, they agree for 8 of the 11 whose stable charges all three give."]}, "run_times": {"this_property": ["Our DFT code, r²SCAN DFPT permittivity and Born charges with their ground state (2 atoms, 7×7×7 k-mesh, 10×10×10 k-mesh for the density and further k-points of its own for the field's response): 10 s on 4 vCPUs (Intel Xeon).", "Our DFT code, RPA@r²SCAN dielectric matrix at one q-point with its ground state (2 atoms, 2×2×2 k-mesh, 408 empty bands, 150 eV screening cutoff): 2 s on 4 vCPUs (AMD EPYC).", "Our DFT code, DD-RSH-CAM single point (2 atoms, 6×6×6 k-mesh): 6 s on 16 vCPUs (AMD EPYC).", "Our DFT code, r²SCAN single point (2 atoms, 6×6×6 k-mesh): 4 s on 4 vCPUs (Intel Xeon).", "Our DFT code, HSE06 single point (2 atoms, 6×6×6 k-mesh): 4 s on 16 vCPUs (Intel Xeon).", "Our DFT code, r²SCAN single point with band energies (2 atoms, 7×7×7 k-mesh, bands at 4 k-points): 4 s on 4 vCPUs (Intel Xeon).", "Our DFT code, r²SCAN DFPT Γ-point phonons, permittivity and Born charges with their ground state (2 atoms, 7×7×7 k-mesh, 10×10×10 k-mesh for the density and further k-points of its own for the field's response): 21 s on 4 vCPUs (Intel Xeon).", "pydefect, finite-size charge corrections, 50 runs: 1 to 3 s each on 4 vCPUs, summing to 1.8 min.", "Its runs, timed or not, include those on the perfect crystal, and the semilocal search for the defect's structures."]}}